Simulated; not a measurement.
{"formula": "RbSrBr3", "space_group": "R-3", "property": "orbital make-up of the electronic states", "method": {"name": "r²SCAN+rVV10, with Löwdin's projections of the states", "program": "our DFT code", "known_error": "In our tests on 61 crystals, our DFT code and VASP agreed within 0.05 eV on a centre and 1 point on a share nine times in ten, but another choice of orbitals often changes a share by 10 to 60% of itself, and typically moves a centre by 0.1 eV, or by 0.3 for an early metal's d and 0.7 for a metal's p."}, "notes": ["Our DFT code projects the states on free atoms' orbitals, made orthogonal by Löwdin's method, and our own script averages over energy, so counts and shares are approximate.", "A shell's centre is the mean energy of the middle 80% of its filled states, over all its element's atoms, and its marks are the means around their 10% and 90% points. Its count includes its share of the bonds, so a formally empty shell has one too.", "Energies are from the valence-band top, and states are counted down to −17 eV. A shell may have gaps between its marks, so its centre is a mean and needn't be a level. Weight in a distant band can pull a mark far out, and the centre too.", "The shares of the highest filled and the lowest empty state are means over any states that are degenerate with them. Those within 0.3 eV can differ, since a flatter band nearby can outweigh that state.", "The empty d shell of Sr is projected on for the shares, and not for the counts.", "The d shell of Sr is wide enough to take in part of the neighbours' states, so its weight in the filled states can be too high.", "These states are calculated without spin–orbit coupling, which would split Br 4p and Rb 4p.", "The remaining notes are on the crystal's structure and ground state.", "The gap of a halide in r²SCAN+rVV10 is typically 25 to 35% too narrow, by our tests."], "caution": "Some of these results are doubtful; see the notes after them.", "structure": {"cell": {"a": 8.011, "c": 21.898}, "sites": [["Rb", "6c", 0, 0, 0.138], ["Sr", "6c", 0, 0, 0.3419], ["Br", "18f", 0.0169, 0.3952, 0.9201]], "relaxed_in": "r²SCAN+rVV10", "starting_structure": "a calculated one from the Alexandria database"}, "values": {"filled_shells": {"Rb 4p": {"electrons_per_atom": 6.0, "centre_eV": -8.68, "lower_mark_eV": -8.7, "upper_mark_eV": -8.6}, "Br 4p": {"electrons_per_atom": 5.8, "centre_eV": -0.62, "lower_mark_eV": -1.3, "upper_mark_eV": -0.1}}, "shares_within_0.3_eV_of_the_valence_band_top_percent": {"Br 4p": 97, "Sr 4d": 1, "the rest": 1}, "shares_within_0.3_eV_of_the_conduction_band_bottom_percent": {"Br 4p": 2, "the rest": 98}, "shares_of_the_highest_filled_state_percent": {"Br 4p": 99, "the rest": 1}, "shares_of_the_lowest_empty_state_percent": {"the rest": 100}}, "ground_state": {"method": "r²SCAN+rVV10", "program": "our DFT code", "energy_above_hull_meV_per_atom": 54, "magnetic_order": "none"}, "notes_on_the_results": {"notes": ["The highest energy at which Rb 4p holds most of the states is −8.62 eV, and the next band begins 7.05 eV above that.", "The rest of the states lies in shells that aren't named, such as most elements' outer s, or in no orbital, as between the atoms. At the conduction-band bottom it is so large that the named shells are a poor description. Most metals' empty p shells aren't projected on, so their neighbours' counts and shares take in part of that weight.", "The remaining notes are on the crystal's structure and ground state.", "Another structure of this formula, one built by analogy with a form of RbSrI₃, in space group Cmcm, lies 36 meV per atom below the crystal."]}, "run_times": {"this_property": ["Our DFT code, r²SCAN+rVV10 single point with density of states, 2 runs (10 atoms, 4×4×4 k-mesh, 9×9×9 k-mesh for the density of states): 28 to 33 s each on 16 vCPUs (Intel Xeon).", "Of these, the runs added for the analysis of the shells (methods run: r²SCAN+rVV10) used 7.5 vCPU-minutes.", "Of these, the runs added for the analysis of the band edges (methods run: r²SCAN+rVV10) used 8.8 vCPU-minutes.", "A calculation may also rest on runs that weren't added for it."]}}